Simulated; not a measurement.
{"formula": "Li6Mg3Zn", "space_group": "P2_1/m", "property": "relaxed structure and formation energy", "method": {"name": "r²SCAN", "program": "dft", "known_error": "On alloys and other crystals with few anions or none in our tests, it missed measured formation enthalpies by 0.05 eV per atom and volumes by 1.5% on average. Its competing phases and elements may have used any of our builds. Put on one zero, their energies agreed within 0.13 meV per atom in nine of ten, but about one magnetic run in fifty ended in another state."}, "notes": ["A learned potential took the relaxation's first steps, and DFT finished it. No distortion of lower symmetry was looked for, except any that an order of spins or orbitals brings, so the crystal may be unstable against one.", "The hull is built from a list of measured and predicted phases of these elements, in the same method. Most of those were relaxed by a learned potential and then loosely by DFT, which in a few left the potential's cell as it was.", "The states at the Fermi level are averaged over about 0.1 eV.", "A label such as Li1 counts that element's sites, in the structure's order.", "The formation energy is relative to bcc Li, hcp Mg and hcp Zn.", "Our list of phases has no other structure of this formula, so none was compared."], "values": {"formation_energy_eV_per_atom": -0.053, "energy_above_hull_meV_per_atom": 21, "cohesive_energy_eV_per_atom": 1.66, "band_gap_eV": 0.0, "states_at_fermi_level_per_eV_per_atom": 0.39, "unenhanced_sommerfeld_coefficient_mJ_per_K2_per_mol_of_atoms": 0.92, "density_g_per_cm3": 1.59, "volume_Å3_per_atom": 18.8, "magnetic_order": "none", "dimensions_of_bonding": 3, "is_polar": false, "nearest_neighbours_Å": {"Li–Zn": 2.7, "Li–Li": 2.81, "Li–Mg": 2.85}, "neighbours": {"Li1": "1 Zn at 2.75 Å, 9 Li at 2.81 to 3.48 Å and 4 Mg (1 at 2.91, 2 at 2.96 and 1 at 3.01 Å)", "Li2": "8 Li at 2.81 to 2.97 Å and 1 Mg at 3.25 Å", "Li3": "3 Zn (1 at 2.75 and 2 at 2.78 Å), 6 Li (2 at 2.83, 2 at 3.28 and 2 at 3.35 Å) and 4 Mg (1 at 2.93, 2 at 2.99 and 1 at 3.11 Å)", "Li4": "7 Li (1 at 2.85 and 6 at 3.36 to 3.57 Å) and 7 Mg at 2.88 to 3.03 Å", "Li5": "1 Zn at 2.79 Å, 5 Mg at 2.85 to 3.04 Å and 7 Li at 2.86 to 3.36 Å", "Li6": "3 Zn (1 at 2.70 and 2 at 2.76 Å), 4 Li (1 at 2.83, 1 at 2.87 and 2 at 3.28 Å) and 4 Mg (1 at 2.92, 2 at 2.99 and 1 at 3.02 Å)", "Mg1": "8 Li at 2.91 to 3.04 Å, 1 Zn at 3.19 Å and 5 Mg (2 at 3.32, 2 at 3.36 and 1 at 3.41 Å)", "Mg2": "8 Li at 2.85 to 3.11 Å, 1 Zn at 3.24 Å and 4 Mg (2 at 3.33 and 2 at 3.36 Å)", "Mg3": "9 Li at 2.88 to 3.25 Å and 3 Mg (2 at 3.32 and 1 at 3.41 Å)", "Zn": "8 Li at 2.70 to 2.79 Å and 2 Mg at 3.19 and 3.24 Å"}, "shortest_distances_of_other_pairs_Å": {"Zn–Zn": 3.4}, "lowest_mixture_of_other_formulas": [{"formula": "LiMg", "space_group": "Pm-3m", "share_of_atoms": 0.6, "formation_energy_eV_per_atom": -0.053, "structure_is_from": "the Materials Project"}, {"formula": "LiZn", "space_group": "Fd-3m", "share_of_atoms": 0.2, "formation_energy_eV_per_atom": -0.21, "structure_is_from": "the Materials Project"}, {"formula": "Li", "share_of_atoms": 0.2}], "energy_above_that_mixture_meV_per_atom": 21}, "structure": {"cell": {"a": 8.164, "b": 4.77, "c": 10.084, "beta": 106.8}, "sites": [["Li", "2e", 0.0392, 0.25, 0.3875], ["Li", "2e", 0.1445, 0.25, 0.6952], ["Li", "2e", 0.2194, 0.25, 0.9871], ["Li", "2e", 0.4436, 0.25, 0.604], ["Li", "2e", 0.6679, 0.25, 0.2032], ["Li", "2e", 0.8737, 0.25, 0.824], ["Mg", "2e", 0.3414, 0.25, 0.2901], ["Mg", "2e", 0.56, 0.25, 0.9083], ["Mg", "2e", 0.7456, 0.25, 0.5118], ["Zn", "2e", 0.9526, 0.25, 0.103]], "relaxed_in": "r²SCAN", "before_relaxation": {"source": "a calculated one from the Alexandria database", "space_group": "P2_1/m", "cell": {"a": 8.112, "b": 4.783, "c": 10.195, "beta": 107.88}, "sites": [["Li", "2e", 0.039, 0.25, 0.3921], ["Li", "2e", 0.145, 0.25, 0.6994], ["Li", "2e", 0.2206, 0.25, 0.9919], ["Li", "2e", 0.4443, 0.25, 0.6053], ["Li", "2e", 0.6633, 0.25, 0.2039], ["Li", "2e", 0.8722, 0.25, 0.8236], ["Mg", "2e", 0.339, 0.25, 0.2944], ["Mg", "2e", 0.56, 0.25, 0.9091], ["Mg", "2e", 0.746, 0.25, 0.5101], ["Zn", "2e", 0.9487, 0.25, 0.1076]]}}, "notes_on_the_results": {"notes": ["The relaxed crystal is itself among the listed phases, one from Alexandria.", "No moments survive from a start with parallel spins."]}, "run_times": {"relaxation_and_ground_state": ["The learned potential PET-MAD, first guess at the structure, which DFT may not use (20 atoms): 11 s on 4 vCPUs (Intel Xeon).", "r²SCAN single point (20 atoms, 24 k-points, spin-polarised): 33 s on 4 vCPUs (Intel Xeon).", "r²SCAN single point, 3 runs (20 atoms): from 7 s (96 k-points, light settings) to 15 s (96 k-points, spin-polarised, light settings) on 16 vCPUs (Intel Xeon), summing to 37 s.", "r²SCAN relaxation, 2 runs (20 atoms, 4 steps): 13 s (100 k-points) and 24 s (240 k-points) on 16 vCPUs (Intel Xeon).", "r²SCAN single point with band energies (20 atoms, 120 k-points, bands at 191 k-points): 19 s on 16 vCPUs (Intel Xeon).", "Together these used 28 vCPU-minutes."]}}